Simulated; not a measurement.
{"formula": "In2NpSbO8", "space_group": "Cmmm", "property": "orbital make-up of the electronic states", "method": {"name": "r²SCAN, with Löwdin's projections of the states", "program": "our DFT code", "known_error": "In our tests on 61 crystals, our DFT code and VASP agreed within 0.05 eV on a centre and 1 point on a share nine times in ten, but another choice of orbitals often changes a share by 10 to 60% of itself, and typically moves a centre by 0.1 eV, or by 0.3 for an early metal's d and 0.7 for a metal's p."}, "notes": ["Our DFT code projects the states on free atoms' orbitals, made orthogonal by Löwdin's method, and our own script averages over energy, so counts and shares are approximate.", "A shell's centre is the mean energy of the middle 80% of its filled states, over all its element's atoms, and its marks are the means around their 10% and 90% points. Its count includes its share of the bonds, so a formally empty shell has one too.", "What a shell has below the lowest energy that is counted, as in the 2s bands of N, O and F, is left out, so its count can be short.", "Energies are from the valence-band top, and states are counted down to −12 eV, or −17 for In 5s and Sb 5s. A shell may have gaps between its marks, so its centre is a mean and needn't be a level. Weight in a distant band can pull a mark far out, and the centre too.", "In reality the 5f states of Np are much changed by spin–orbit coupling and by correlation, which are left out, so their figures are only a rough guide.", "The shares of the highest filled and the lowest empty state are means over any states that are degenerate with them. Those within 0.3 eV can differ, since a flatter band nearby can outweigh that state.", "The rest of the states lies in shells that aren't named, such as most elements' outer s, or in no orbital, as between the atoms. Most metals' empty p shells aren't projected on, so their neighbours' counts and shares take in part of that weight.", "The d shell of Np is wide enough to take in part of the neighbours' states, so its weight in the filled states can be too high.", "These states are calculated without spin–orbit coupling, which would split In 5p and Sb 5p.", "The remaining notes are on the crystal's structure and ground state.", "A partly filled 5f shell has several states in r²SCAN, and a calculation can end in one that is up to 0.1 eV per atom above the lowest, with another gap and another ranking of the magnetic orders.", "The ground state's moments on neptunium are the spins alone, without the orbital moments that spin–orbit coupling brings. The real moments on neptunium, and their order, may be quite different, or they may vanish.", "r²SCAN puts the filled 5f levels of neptunium too high and the empty ones too low, so the real gap may be much wider than r²SCAN's, as it was by 1.5 to 2 eV in our tests of three dioxides.", "With spin–orbit coupling a gap in r²SCAN is usually too narrow, so it needn't be nearer the real one than the gap without.", "r²SCAN can choose the wrong magnetic order, or give one to a crystal that really has none."], "values": {"filled_shells": {"In 5s": {"electrons_per_atom": 0.5, "centre_eV": -6.15, "lower_mark_eV": -9.0, "upper_mark_eV": -4.1}, "In 5p": {"electrons_per_atom": 0.7, "centre_eV": -4.38, "lower_mark_eV": -6.2, "upper_mark_eV": -2.7}, "Np 6d": {"electrons_per_atom": 1.4, "centre_eV": -4.46, "lower_mark_eV": -6.3, "upper_mark_eV": -2.7}, "Np 5f": {"electrons_per_atom": 3.7, "centre_eV": -1.56, "lower_mark_eV": -4.0, "upper_mark_eV": 0.0}, "Sb 5s": {"electrons_per_atom": 0.7, "centre_eV": -8.84, "lower_mark_eV": -11.3, "upper_mark_eV": -6.6}, "Sb 5p": {"electrons_per_atom": 1.0, "centre_eV": -5.48, "lower_mark_eV": -6.7, "upper_mark_eV": -3.9}, "O 2p": {"electrons_per_atom": 4.8, "centre_eV": -3.33, "lower_mark_eV": -6.0, "upper_mark_eV": -1.7}}, "shares_within_0.3_eV_of_the_valence_band_top_percent": {"Np 5f": 84, "O 2p": 11, "Sb 5s": 2, "the rest": 2}, "shares_within_0.3_eV_of_the_conduction_band_bottom_percent": {"Np 5f": 86, "O 2p": 10, "In 5s": 1, "the rest": 2}, "shares_of_the_highest_filled_state_percent": {"Np 5f": 84, "O 2p": 13, "Sb 5s": 1, "the rest": 2}, "shares_of_the_lowest_empty_state_percent": {"Np 5f": 80, "In 5s": 9, "O 2p": 5, "Sb 5s": 2, "the rest": 4}}, "structure": {"cell": {"a": 6.723, "b": 6.865, "c": 6.757}, "sites": [["In", "4k", 0, 0, 0.2624], ["Np", "2b", 0.5, 0, 0], ["Sb", "2c", 0.5, 0, 0.5], ["O", "4g", 0.1973, 0, 0], ["O", "4h", 0.2088, 0, 0.5], ["O", "8n", 0, 0.3136, 0.2695]], "relaxed_in": "r²SCAN", "starting_structure": "a calculated one from the Alexandria database"}, "ground_state": {"method": "r²SCAN", "program": "our DFT code", "energy_above_hull_meV_per_atom": 37, "magnetic_order": "antiferromagnetic"}, "run_times": {"this_property": ["Our DFT code, r²SCAN single point with density of states (24 atoms, 80 k-points, 588-point k-mesh for the density of states, spin-polarised): 2.3 min on 16 vCPUs (Intel Xeon)."]}}